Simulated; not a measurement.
{"formula": "Cu7PS6", "space_group": "P2_13", "property": "electric field gradients and quadrupole couplings", "method": {"name": "r²SCAN", "program": "dft", "known_error": "In our tests on 74 crystals, 83 quadrupole couplings of various elements lay typically 10% from the measured ones, and within 25% four times in five, though small ones can be far off."}, "notes": ["The gradients are for atoms at rest. Vzz is the tensor's principal value of largest size. A coupling is the size of eQVzz/h, for the isotope's tabulated quadrupole moment Q (Stone, IAEA, INDC(NDS)-0833, 2021). A site's number counts its element's sites in the structure's order.", "The remaining notes are on the crystal's structure and ground state.", "r²SCAN puts Cu's and Ag's filled d levels too high, so such a compound's gap is typically 0.6 to 1.1 eV too narrow, and can close."], "values": {"sites": {"Cu1": {"Vzz_1e21_V_per_m2": -8.24, "asymmetry": 0.0, "Vzz_axis": "along ⟨111⟩ (towards a neighbouring S)", "isotope": "63Cu", "quadrupole_coupling_size_MHz": 43.8, "highest_NQR_line_MHz": 21.9}, "Cu2": {"Vzz_1e21_V_per_m2": -4.84, "asymmetry": 0.27, "Vzz_axis": "towards a neighbouring S", "isotope": "63Cu", "quadrupole_coupling_size_MHz": 25.7, "highest_NQR_line_MHz": 13.0}, "Cu3": {"Vzz_1e21_V_per_m2": 4.75, "asymmetry": 0.14, "Vzz_axis": "along ⟨110⟩", "isotope": "63Cu", "quadrupole_coupling_size_MHz": 25.3, "highest_NQR_line_MHz": 12.7}, "P": {"Vzz_1e21_V_per_m2": 0.34, "asymmetry": 0.0}, "S1": {"Vzz_1e21_V_per_m2": -2.35, "asymmetry": 0.0, "isotope": "33S", "quadrupole_coupling_size_MHz": 3.95, "highest_NQR_line_MHz": 1.97}, "S2": {"Vzz_1e21_V_per_m2": 15.8, "asymmetry": 0.0, "isotope": "33S", "quadrupole_coupling_size_MHz": 26.5, "highest_NQR_line_MHz": 13.3}, "S3": {"Vzz_1e21_V_per_m2": -1.78, "asymmetry": 0.0, "isotope": "33S", "quadrupole_coupling_size_MHz": 2.99, "highest_NQR_line_MHz": 1.5}, "S4": {"Vzz_1e21_V_per_m2": 15.8, "asymmetry": 0.26, "isotope": "33S", "quadrupole_coupling_size_MHz": 26.4, "highest_NQR_line_MHz": 13.4}}}, "structure": {"cell": {"a": 9.614}, "sites": [["Cu", "4a", 0.1095, 0.1095, 0.1095], ["Cu", "12b", 0.0133, 0.3446, 0.3238], ["Cu", "12b", 0.0251, 0.7663, 0.7464], ["P", "4a", 0.4948, 0.4948, 0.4948], ["S", "4a", 0.2402, 0.2402, 0.2402], ["S", "4a", 0.6192, 0.6192, 0.6192], ["S", "4a", 0.9811, 0.9811, 0.9811], ["S", "12b", 0.1198, 0.6377, 0.1175]], "relaxed_in": "r²SCAN", "starting_structure": "a calculated one from the Materials Project"}, "ground_state": {"method": "r²SCAN", "program": "dft", "energy_above_hull_meV_per_atom": 46, "magnetic_order": "none"}, "notes_on_the_results": {"notes": ["By Löwdin's projections, Cu1's d orbitals hold 9.80 electrons, and dxy + dx²−y² − (dxz + dyz)/2 − dz² is +0.15, with z along the axis of Vzz; Cu2's d orbitals hold 9.83 electrons, and dxy + dx²−y² − (dxz + dyz)/2 − dz² is +0.01, with z along the axis of Vzz; Cu3's d orbitals hold 9.80 electrons, and dxy + dx²−y² − (dxz + dyz)/2 − dz² is −0.06, with z along the axis of Vzz. These counts move charge from anions to cations, so they compare only between sites with like neighbours, and to about 0.03 electron. A positive imbalance makes Vzz more positive, but uneven p orbitals, which aren't counted, often outweigh it."]}, "run_times": {"this_property": ["r²SCAN single point with electric field gradients (56 atoms, 54 k-points): 43 s on 16 vCPUs (AMD EPYC).", "r²SCAN single point (56 atoms, 54 k-points): 78 s on 16 vCPUs (AMD EPYC).", "Together these used 32 vCPU-minutes."]}}